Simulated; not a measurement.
{"formula": "LaTi0.25Co0.75O3", "space_group": "Pnma", "property": "random alloy", "of": {"alloy": "LaTi1-xCoxO3", "x": 0.75}, "method": {"name": "r²SCAN+U (U = 2.3 eV on Co and 1.4 eV on Ti) on a special quasirandom cell of 80 atoms, at 0 K and without the entropy of mixing; the gap is HSE06's without spin–orbit coupling, from that cell's highest filled level to its lowest empty one", "program": "The DFT code, and icet 4.0 for the arrangement", "known_error": "We have no test on such alloys, and in our tests on seven alloys with a gap and no moments, whose interaction parameters were between 0 and 0.25 eV, those lay 0.03 eV from measured or fitted values on average, usually above."}, "notes": ["Those differ slightly, which adds to the error of any difference between the runs, and can by itself fail a check.", "In our tests two codes' mixing energies differed by up to 1.3 meV per atom, which here would be 0.03 eV in the interaction parameter.", "r²SCAN+U can choose the wrong magnetic order for an end member, or give one to a crystal that really has none.", "The cell holds only 4 Ti atoms, so it is a rough stand-in for a random alloy.", "The distances are means over each shared site's 6 nearest atoms.", "The formation energy is relative to double hcp La, Co's fitted energy, Ti's fitted energy and O₂'s fitted energy."], "caution": "Some of these results are doubtful; see the notes after them.", "structure": {"cell": {"a": 5.587, "b": 7.847, "c": 5.54}, "sites": [["La", "4c", 0.0386, 0.25, 0.4929], [{"Ti": 0.25, "Co": 0.75}, "4a", 0, 0, 0], ["O", "4c", 0.4861, 0.25, 0.5752], ["O", "8d", 0.211, 0.5401, 0.7151]], "relaxed_in": "r²SCAN+U", "starting_structure": "one between the relaxed LaTiO3 and LaCoO3, both begun in the structure of LaTiO3, which is a measured one from the Crystallography Open Database"}, "values": {"band_gap_eV": null, "mixing_energy_meV_per_atom": -81.9, "interaction_parameter_eV_per_shared_site": -2.183, "formation_energy_eV_per_atom": -2.883, "net_spin_moment_μB_per_atom": null, "mean_sizes_of_spin_moments_in_atomic_spheres_μB": {"Co": 2.68, "O": 0.07}, "density_g_per_cm3": 6.65, "volume_Å3_per_atom": 12.14, "volume_above_vegards_law_percent": 0.4, "mean_nearest_neighbour_distances_Å": {"Ti–O": 1.97, "Co–O": 2.03}}, "ground_state": {"method": "r²SCAN+U", "program": "dft", "energy_above_hull_meV_per_atom": 15}, "notes_on_the_results": {"notes": ["Its gap in HSE06 has no value. The search for its band edges didn't finish, so the semilocal gap too is only that on its mesh of k-points.", "LaCoO3 keeps this space group, but differs much from LaTiO3 in its atoms' places or its cell's shape, and the mixing energy and Vegard's law are taken from that form.", "Among measured and predicted phases the hull is of LaCoO3 (R-3c) and La2CoTiO6 (P2_1/c), and lies 97 meV per atom below those end members.", "The cell's spins were started in the antiferromagnetic order that was found for LaCoO3, with its ions' orbitals filled as in the end members. No other start was tried, so a lower state may exist, and a real alloy's spins may be disordered. The mixing energy is taken from each end member's own lowest state, which for LaTiO3 is antiferromagnetic.", "A U can give moments to a compound with one d electron that really has none, as it does the metal SrVO₃, and VO₂, whose ions really pair. An end member here has similarly small moments, so the alloy's values may share that doubt.", "The structure is the supercell's average, in LaTiO3's symmetry, and the atoms lie up to 0.16 Å from its sites. A learned potential took the relaxation's first steps, and DFT finished it.", "The cell's net moment of 0.03 μB per atom doesn't count as a value, since it may depend on this one arrangement, and on how its spins were started."]}, "run_times": {"this_property": ["r²SCAN+U single point, 29 runs (20 atoms): from 8 s (72 k-points, light settings) to 37 s (36 k-points, spin-polarised) on 4 vCPUs (AMD EPYC), summing to 10 min.", "r²SCAN+U single point, 35 runs (spin-polarised): from 9 s (20 atoms, 72 k-points, light settings) to 44 s (40 atoms, 48 k-points, light settings) on 16 vCPUs, summing to 13 min.", "r²SCAN+U single point (80 atoms, 48 k-points, spin-polarised): 25 min on 32 vCPUs (AMD EPYC).", "r²SCAN+U search for the lowest filling of the orbitals, 8 runs (20 atoms, spin-polarised, light settings): from 11 s to 8.9 min (both of those: 18 k-points) on 4 vCPUs (AMD EPYC), summing to 31 min.", "r²SCAN+U relaxation, 11 runs (20 atoms): from 17 s (36 k-points, spin-polarised, 6 steps) to 66 s (392 k-points, spin-polarised, 4 steps) on 16 vCPUs (AMD EPYC), summing to 6.7 min.", "r²SCAN+U single point with band energies, 5 runs (spin-polarised): from 21 s (20 atoms, 150 k-points, bands at 43 k-points) to 59 min (80 atoms, 48 k-points, bands at 121 k-points) on 16 vCPUs (AMD EPYC), summing to 61 min.", "The learned potential PET-OMat, first guess at the structure, which DFT may not use (20 atoms): 11 s on 4 vCPUs (AMD EPYC).", "r²SCAN+U single point (20 atoms, 36 k-points, spin-polarised): 3.3 min on 4 vCPUs (AMD EPYC).", "r²SCAN+U single point, 3 runs (20 atoms, 36 k-points, spin-polarised): 22 to 39 s each on 4 vCPUs (AMD EPYC), summing to 93 s.", "r²SCAN+U relaxation, 3 runs (20 atoms, spin-polarised): from 38 s (160 k-points, 4 steps) to 89 s (160 k-points, 7 steps) on 16 vCPUs (AMD EPYC), summing to 3.5 min.", "The learned potential PET-OMat, relaxations of the shaken end members, with the choice of their supercell (80 atoms): 43 s on 4 vCPUs (AMD EPYC).", "icet and the learned potential PET-OMat, search for a special quasirandom structure, and its relaxation to start DFT from (80 atoms): 52 s on 4 vCPUs (AMD EPYC).", "r²SCAN+U relaxation, with its SCF unconverged, 4 runs (80 atoms, 12 k-points, spin-polarised): 15 to 17 min each on 16 vCPUs (AMD EPYC), summing to 63 min.", "r²SCAN+U relaxation, with its SCF unconverged (80 atoms, 48 k-points, spin-polarised): 39 min on 32 vCPUs (AMD EPYC).", "r²SCAN+U relaxation, unconverged, 3 runs (80 atoms, 12 k-points, spin-polarised, 6 steps): 70 min to 1.8 h each on 32 vCPUs (AMD EPYC), summing to 4.5 h.", "r²SCAN+U relaxation, 2 runs (80 atoms, spin-polarised): 56 min (12 k-points, 5 steps) and 12 h (48 k-points, 11 steps) on 32 vCPUs.", "r²SCAN+U single point with band energies, with its SCF unconverged, 5 runs (80 atoms, 48 k-points, bands at 121 k-points, spin-polarised): 2.8 to 6.8 h each on 16 vCPUs (AMD EPYC), summing to 21 h.", "r²SCAN+U single point with band energies, 3 runs (80 atoms, 48 k-points, bands at 121 k-points, spin-polarised): 83 min to 2.5 h each on 32 vCPUs (Intel Xeon), summing to 5.8 h.", "Together these used 1160 vCPU-hours.", "Its runs, timed or not, include those on its pure end members."]}}